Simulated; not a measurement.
{"formula": "BaTiO3", "space_group": "R3m", "property": "piezoelectric response", "method": {"name": "r²SCAN, from the Berry phases and stresses of strained cells, the Born charges and the vibrations at Γ, at 0 K", "program": "dft", "known_error": "In our tests of r²SCAN on three crystals like wurtzite, d₃₃ was 2 to 20% from the measured one, and a soft crystal's coefficients, or those whose electrons' and atoms' parts largely cancel, can be much further off."}, "notes": ["The coefficients are the independent ones of one domain, in Voigt's notation, with x along a and y in the plane of a and b. e is for a held strain, and d for a free crystal.", "The remaining notes are on the crystal's structure and ground state.", "The gap in r²SCAN is typically 20 to 30% too narrow, by our tests."], "structure": {"cell": {"a": 5.68, "c": 6.994}, "sites": [["Ba", "3a", 0, 0, 0], ["Ti", "3a", 0, 0, 0.4866], ["O", "9b", 0.1635, 0.8365, 0.3496]], "relaxed_in": "r²SCAN", "starting_structure": "a measured one from the Crystallography Open Database"}, "values": {"largest_longitudinal_e_C_per_m2": 5.96, "largest_longitudinal_d_pC_per_N": 164, "largest_shear_d_pC_per_N": 330, "size_of_hydrostatic_d_pC_per_N": 23.6, "largest_longitudinal_g_mV_m_per_N": 122, "largest_thickness_coupling_k2_percent": 44.4, "largest_shear_thickness_coupling_k2_percent": 78.5, "largest_clamped_film_e31f_C_per_m2": 11.0, "largest_harvesting_figure_GPa": 111, "e_C_per_m2": {"e15": -4.27, "e22": 2.1, "e31": -2.22, "e33": -3.46}, "d_pC_per_N": {"d15": -288, "d22": 81.1, "d31": -5.4, "d33": -12.9}, "elastic_constants_GPa": {"C11": 261, "C12": 72.8, "C13": 33.4, "C33": 241, "C44": 40.6, "C14": -45.7}}, "measured": ["Measured: piezoelectric coefficient d33 400 pC/N (rhombohedral, single crystal, approximate, engineered-domain crystal poled along [001]c, below room temperature, strain versus E-field slope)."], "ground_state": {"method": "r²SCAN", "program": "dft", "energy_above_hull_meV_per_atom": 0, "magnetic_order": "none"}, "notes_on_the_results": {"notes": ["The longitudinal e is largest in size along (x, y, z) = (0.00, −0.80, 0.59), at −5.96 C/m². Of that, +0.28 comes from the electrons with the atoms held, and −6.24 from the atoms' shifts, to which the vibration at 243 cm⁻¹ (61% Ti and 38% O, by kinetic energy) gives −3.89.", "A plate's most nearly longitudinal thickness vibration has a coupling k² of up to 44.4%, with the plate's normal along (x, y, z) = (0.00, −0.77, 0.64). Along it, the static permittivity with the cell held is 37.1, and the stiffness against stretching is 134 GPa. A shear thickness vibration's k² is up to 78.5%, with the normal along a.", "In a film that its substrate holds in the plane, the transverse coefficient e₃₁,f, which is the charge on its faces for a stretch in the plane, is up to 11.01 C/m² in size, with the film's normal along (x, y, z) = (0.00, 1.00, 0.01). The harvesting figure e₃₁,f²/ε is up to 111 GPa, with the normal along (x, y, z) = (0.00, 1.00, 0.00), where the film's relative permittivity is 123.", "In size, the largest longitudinal d is 164 pC/N, along (x, y, z) = (0.00, −0.88, 0.48). The largest voltage coefficient g of a plate with electrodes on its faces, which is d over the free crystal's permittivity, both along its normal, is 122 mV m/N, along (x, y, z) = (0.00, −0.65, 0.76). The largest shear coefficient of any cut is 330 pC/N in size, with the field along a, and the shear in a plane that contains the field. The hydrostatic coefficient, which is the polarisation that an equal pressure on all sides gives, is 23.6 pC/N in size. For a field along the polar axis, in whichever sense gives the larger result, the least of the three principal strain coefficients is 5.4 pC/N, so the crystal swells in every direction."]}, "run_times": {"this_property": ["r²SCAN DFPT Γ-point phonons, permittivity and Born charges with their ground state (5 atoms, 128 k-points, 128-point k-mesh for the field's response in a reduced basis): 1.9 min on 4 vCPUs (AMD EPYC).", "r²SCAN single point with Berry-phase polarisation, 5 runs (5 atoms, 6×6×6 k-mesh): 4 to 7 s each on 4 vCPUs (AMD EPYC), summing to 28 s.", "Together these used 9.6 vCPU-minutes."]}}